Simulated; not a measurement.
{"material": "Au(001) on IrSi(011) (MnP structure)", "family": "metal films on silicides and a germanide", "design": {"metal": "Au(001)", "substrate": "IrSi(011)"}, "interface": "Au(001) on IrSi(011) (MnP structure)", "metal_structure": "fcc", "model": "A clean film on a clean face, at 0 K. It is strained to a common cell with at least six of its atoms to a layer, and never to a smaller one or a multiple of that, even where the two lattices match, so it usually meets the face at many different sites. The work of adhesion is the work to part them, or twice the metal's surface energy if that is less. The contact angle follows from it by the Young–Dupré equation.", "method": "r²SCAN+rVV10 with PAW at 450 eV, in the DFT code. The learned potential PET-MAD searched for the face's reconstruction and the film's placing, and DFT relaxed the lowest that it found, with the ceramic's lower half held and the film's outer layers rigid. There is no dipole correction. Each material's crystal and surface energy, and an insulator's band edges, were calculated once beforehand, and aren't among this design's timed runs.", "check_against_measurements": {"summary": "No measurement of wetting was found for these crystals, so the values are unchecked. On insulating oxides and halides, the same method's changes were 0.73 J/m² off, against 0.84 for predicting none.", "properties": {}}, "work_of_adhesion_J_per_m2": 2.5, "work_to_part_J_per_m2": 2.5, "work_to_part_before_sides_relax_J_per_m2": 2.73, "work_to_part_by_PET_MAD_J_per_m2": 1.84, "contact_angle_degrees": 37, "metal_surface_energy_J_per_m2": 1.39, "ceramic_surface_energy_mean_of_both_faces_J_per_m2": 2.0, "first_layer_above_highest_ceramic_atom_angstrom": 1.86, "first_layer_to_nearest_ceramic_atom": {"Au–Si": {"least_angstrom": 2.32, "mean_angstrom": 2.66}, "Au–Ir": {"least_angstrom": 2.76, "mean_angstrom": 3.0}}, "in_the_top_angstrom_of_a_cell_of_the_bare_face": "2 Si and 4 Ir", "area_angstrom2": 117.1, "film_principal_strains": [0.0259, -0.03], "angle_as_laid_between_film_shortest_in_plane_bond_and_face_shortest_repeat_degrees": 32.5, "k_mesh": [3, 2, 1], "crystals": ["IrSi is indexed in Pnma, with a = 5.536 Å, b = 3.232 Å, c = 6.268 Å, as DFT relaxed it. It started from the Crystallography Open Database's entry 1527672, which PET-MAD relaxed first."], "structure_relaxed_by_PET_MAD": {"cell_angstrom": [[5.536, 7.052, 0.0], [-11.072, 7.052, 0.0], [0.0, 0.0, 26.403]], "elements": ["Si", "Si", "Si", "Si", "Si", "Si", "Ir", "Ir", "Ir", "Ir", "Ir", "Ir", "Ir", "Ir", "Ir", "Ir", "Ir", "Ir", "Si", "Si", "Si", "Si", "Si", "Si", "Si", "Si", "Si", "Si", "Si", "Si", "Ir", "Ir", "Ir", "Ir", "Ir", "Ir", "Ir", "Ir", "Ir", "Ir", "Ir", "Ir", "Si", "Si", "Si", "Si", "Si", "Si", "Si", "Si", "Si", "Si", "Si", "Si", "Ir", "Ir", "Ir", "Ir", "Ir", "Ir", "Ir", "Ir", "Ir", "Ir", "Ir", "Ir", "Si", "Si", "Si", "Si", "Si", "Si", "Au", "Au", "Au", "Au", "Au", "Au", "Au", "Au", "Au", "Au", "Au", "Au", "Au", "Au", "Au", "Au", "Au", "Au", "Au", "Au", "Au", "Au", "Au", "Au", "Au", "Au", "Au", "Au", "Au", "Au", "Au", "Au", "Au", "Au", "Au", "Au", "Au", "Au", "Au", "Au", "Au", "Au", "Au", "Au", "Au", "Au", "Au", "Au", "Au", "Au", "Au", "Au", "Au", "Au", "Au", "Au"], "positions_angstrom": [[-6.53, 5.687, 5.501], [-6.53, 12.739, 5.501], [-0.994, 5.687, 5.501], [-1.772, 9.214, 5.5], [-7.308, 9.214, 5.5], [-1.772, 2.162, 5.5], [-5.492, 7.713, 6.12], [0.044, 0.661, 6.12], [0.044, 7.713, 6.12], [-2.808, 11.24, 6.122], [2.728, 4.188, 6.122], [-2.808, 4.188, 6.122], [-5.612, 3.663, 6.328], [-5.612, 10.715, 6.328], [-0.076, 3.663, 6.328], [-2.688, 7.189, 6.325], [-8.224, 7.189, 6.325], [2.848, 7.189, 6.325], [-4.483, 12.761, 6.996], [1.053, 5.709, 6.996], [-4.483, 5.709, 6.996], [-3.817, 9.235, 6.997], [-9.353, 9.235, 6.997], [1.719, 9.235, 6.997], [-1.02, 7.21, 8.15], [-6.556, 7.21, 8.15], [4.516, 7.21, 8.15], [-1.746, 10.736, 8.152], [-7.282, 10.736, 8.152], [-1.746, 3.684, 8.152], [-5.526, 9.244, 8.902], [0.01, 2.192, 8.902], [0.01, 9.244, 8.902], [-8.314, 5.718, 8.902], [2.758, 5.718, 8.902], [-2.778, 5.718, 8.902], [-5.546, 5.224, 9.129], [-5.543, 12.281, 9.093], [-0.006, 5.241, 9.103], [-2.752, 8.753, 9.134], [-8.292, 8.729, 9.132], [2.773, 8.749, 9.144], [-4.496, 7.247, 9.902], [-10.042, 7.225, 9.938], [1.021, 7.24, 9.96], [-3.804, 10.78, 9.894], [1.729, 3.731, 9.854], [-3.822, 3.72, 9.934], [-7.286, 5.109, 11.042], [3.805, 5.131, 11.015], [-1.717, 5.154, 11.007], [-0.996, 8.678, 11.065], [-6.562, 8.607, 11.018], [-1.043, 1.583, 11.037], [-5.499, 10.68, 11.67], [0.042, 3.644, 11.647], [-5.492, 3.664, 11.801], [-2.802, 7.179, 11.693], [-8.358, 7.138, 11.768], [2.731, 7.15, 11.762], [-5.565, 6.601, 11.896], [-5.586, 13.68, 11.951], [-0.02, 6.651, 12.005], [-2.756, 10.136, 11.909], [-8.265, 10.095, 11.81], [-2.718, 3.132, 11.923], [-4.571, 8.647, 12.613], [1.024, 1.63, 12.588], [1.056, 8.708, 12.69], [-3.785, 12.149, 12.66], [1.796, 5.067, 12.596], [-3.687, 5.18, 12.668], [-10.544, 19.414, 14.664], [-11.962, 22.002, 14.381], [-2.479, 17.409, 14.577], [-4.934, 15.863, 14.887], [-6.459, 18.182, 14.237], [-7.973, 20.673, 14.438], [-9.499, 23.383, 14.814], [-11.139, 25.874, 14.395], [-4.207, 19.828, 14.818], [-5.752, 22.276, 14.699], [-7.128, 24.775, 14.405], [-14.223, 20.443, 14.636], [-1.668, 21.234, 14.351], [-8.752, 16.629, 14.689], [-10.813, 17.347, 16.702], [-12.377, 19.847, 16.747], [-13.895, 22.361, 16.731], [-5.28, 13.758, 16.701], [-6.878, 16.349, 16.801], [-8.423, 18.812, 16.628], [-10.004, 21.347, 16.754], [-11.592, 23.917, 16.684], [-4.477, 17.855, 16.828], [-6.138, 20.335, 16.776], [-7.616, 22.872, 16.79], [-9.202, 25.442, 16.725], [-2.066, 19.344, 16.696], [-3.664, 21.833, 16.786], [-10.406, 19.363, 18.853], [-11.988, 21.882, 18.853], [-2.498, 17.348, 18.853], [-4.87, 15.837, 18.853], [-6.452, 18.356, 18.853], [-8.034, 20.874, 18.853], [-9.615, 23.393, 18.853], [-11.197, 25.911, 18.853], [-4.079, 19.867, 18.853], [-5.661, 22.385, 18.853], [-7.243, 24.904, 18.853], [-14.36, 20.37, 18.853], [-1.707, 21.378, 18.853], [-8.824, 16.844, 18.853], [-10.802, 17.348, 20.903], [-12.383, 19.867, 20.903], [-13.965, 22.385, 20.903], [-5.266, 13.822, 20.903], [-6.847, 16.341, 20.903], [-8.429, 18.859, 20.903], [-10.011, 21.378, 20.903], [-11.592, 23.896, 20.903], [-4.475, 17.852, 20.903], [-6.056, 20.37, 20.903], [-7.638, 22.889, 20.903], [-9.22, 25.407, 20.903], [-2.102, 19.363, 20.903], [-3.684, 21.881, 20.903]]}, "structure_relaxed_by_DFT": {"cell_angstrom": [[5.536, 7.052, 0.0], [-11.072, 7.052, 0.0], [0.0, 0.0, 26.403]], "elements": ["Si", "Si", "Si", "Si", "Si", "Si", "Ir", "Ir", "Ir", "Ir", "Ir", "Ir", "Ir", "Ir", "Ir", "Ir", "Ir", "Ir", "Si", "Si", "Si", "Si", "Si", "Si", "Si", "Si", "Si", "Si", "Si", "Si", "Ir", "Ir", "Ir", "Ir", "Ir", "Ir", "Ir", "Ir", "Ir", "Ir", "Ir", "Ir", "Si", "Si", "Si", "Si", "Si", "Si", "Si", "Si", "Si", "Si", "Si", "Si", "Ir", "Ir", "Ir", "Ir", "Ir", "Ir", "Ir", "Ir", "Ir", "Ir", "Ir", "Ir", "Si", "Si", "Si", "Si", "Si", "Si", "Au", "Au", "Au", "Au", "Au", "Au", "Au", "Au", "Au", "Au", "Au", "Au", "Au", "Au", "Au", "Au", "Au", "Au", "Au", "Au", "Au", "Au", "Au", "Au", "Au", "Au", "Au", "Au", "Au", "Au", "Au", "Au", "Au", "Au", "Au", "Au", "Au", "Au", "Au", "Au", "Au", "Au", "Au", "Au", "Au", "Au", "Au", "Au", "Au", "Au", "Au", "Au", "Au", "Au", "Au", "Au"], "positions_angstrom": [[-6.53, 5.687, 5.501], [-6.53, 12.739, 5.501], [-0.994, 5.687, 5.501], [-1.772, 9.214, 5.5], [-7.308, 9.214, 5.5], [-1.772, 2.162, 5.5], [-5.492, 7.713, 6.12], [0.044, 0.661, 6.12], [0.044, 7.713, 6.12], [-2.808, 11.24, 6.122], [2.728, 4.188, 6.122], [-2.808, 4.188, 6.122], [-5.612, 3.663, 6.328], [-5.612, 10.715, 6.328], [-0.076, 3.663, 6.328], [-2.688, 7.189, 6.325], [-8.224, 7.189, 6.325], [2.848, 7.189, 6.325], [-4.483, 12.761, 6.996], [1.053, 5.709, 6.996], [-4.483, 5.709, 6.996], [-3.817, 9.235, 6.997], [-9.353, 9.235, 6.997], [1.719, 9.235, 6.997], [-1.02, 7.21, 8.15], [-6.556, 7.21, 8.15], [4.516, 7.21, 8.15], [-1.746, 10.736, 8.152], [-7.282, 10.736, 8.152], [-1.746, 3.684, 8.152], [-5.526, 9.244, 8.902], [0.01, 2.192, 8.902], [0.01, 9.244, 8.902], [-8.314, 5.718, 8.902], [2.758, 5.718, 8.902], [-2.778, 5.718, 8.902], [-5.55, 5.232, 9.144], [-5.548, 12.282, 9.099], [-0.01, 5.239, 9.101], [-2.75, 8.765, 9.141], [-8.291, 8.744, 9.149], [2.776, 8.75, 9.148], [-4.49, 7.251, 9.882], [-10.034, 7.233, 9.905], [1.026, 7.243, 9.936], [-3.807, 10.788, 9.857], [1.727, 3.739, 9.821], [-3.825, 3.724, 9.905], [-7.294, 5.134, 11.032], [3.781, 5.156, 11.013], [-1.732, 5.18, 11.004], [-0.981, 8.701, 11.051], [-6.563, 8.626, 11.014], [-1.041, 1.599, 11.027], [-5.5, 10.706, 11.639], [0.044, 3.679, 11.612], [-5.487, 3.702, 11.79], [-2.804, 7.214, 11.685], [-8.366, 7.165, 11.766], [2.726, 7.194, 11.777], [-5.578, 6.629, 11.881], [-5.597, 13.692, 11.905], [-0.033, 6.677, 11.978], [-2.748, 10.14, 11.859], [-8.268, 10.113, 11.79], [-2.712, 3.146, 11.889], [-4.564, 8.678, 12.591], [1.01, 1.654, 12.564], [1.045, 8.742, 12.665], [-3.784, 12.161, 12.622], [1.786, 5.095, 12.566], [-3.693, 5.2, 12.633], [-10.54, 19.42, 14.626], [-11.923, 22.018, 14.351], [-2.482, 17.379, 14.53], [-4.915, 15.856, 14.846], [-6.397, 18.184, 14.233], [-7.935, 20.643, 14.37], [-9.49, 23.381, 14.786], [-11.137, 25.84, 14.328], [-4.15, 19.876, 14.77], [-5.763, 22.308, 14.647], [-7.137, 24.782, 14.342], [-14.152, 20.436, 14.564], [-1.633, 21.227, 14.321], [-8.713, 16.653, 14.628], [-10.804, 17.354, 16.617], [-12.367, 19.859, 16.683], [-13.879, 22.371, 16.65], [-5.248, 13.744, 16.615], [-6.86, 16.353, 16.728], [-8.415, 18.816, 16.549], [-9.988, 21.339, 16.677], [-11.585, 23.929, 16.622], [-4.462, 17.879, 16.743], [-6.128, 20.339, 16.676], [-7.604, 22.881, 16.718], [-9.188, 25.46, 16.63], [-2.039, 19.351, 16.602], [-3.66, 21.859, 16.703], [-10.389, 19.364, 18.73], [-11.971, 21.883, 18.73], [-2.481, 17.35, 18.73], [-4.853, 15.838, 18.73], [-6.435, 18.357, 18.73], [-8.017, 20.876, 18.73], [-9.598, 23.394, 18.73], [-11.18, 25.912, 18.73], [-4.062, 19.868, 18.73], [-5.644, 22.387, 18.73], [-7.226, 24.905, 18.73], [-14.343, 20.372, 18.73], [-1.69, 21.379, 18.73], [-8.807, 16.846, 18.73], [-10.784, 17.35, 20.78], [-12.366, 19.868, 20.78], [-13.948, 22.386, 20.78], [-5.249, 13.824, 20.78], [-6.83, 16.342, 20.78], [-8.412, 18.861, 20.78], [-9.994, 21.379, 20.78], [-11.575, 23.898, 20.78], [-4.458, 17.853, 20.78], [-6.039, 20.372, 20.78], [-7.621, 22.89, 20.78], [-9.203, 25.409, 20.78], [-2.085, 19.364, 20.78], [-3.667, 21.883, 20.78]]}, "run_times": ["search of a film's placings with PET-MAD (128 atoms): 65 s on 16 vCPUs (AMD EPYC).", "r²SCAN+rVV10 relaxation of a slab, 5 runs (56 to 128 atoms): 75 to 473 s each on 16 vCPUs (AMD EPYC, Intel Xeon)."]}